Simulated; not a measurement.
{"formula": "SrPd3As2", "space_group": "C2/m", "property": "electric field gradients and quadrupole couplings", "method": {"name": "r²SCAN", "program": "dft", "known_error": "In our tests on 74 crystals, 83 quadrupole couplings of various elements lay typically 10% from the measured ones, and within 25% four times in five, though small ones can be far off."}, "notes": ["The gradients are for atoms at rest. Vzz is the tensor's principal value of largest size. A coupling is the size of eQVzz/h, for the isotope's tabulated quadrupole moment Q (Stone, IAEA, INDC(NDS)-0833, 2021). A site's number counts its element's sites in the structure's order."], "caution": "Some of these results are doubtful; see the notes after them.", "structure": {"cell": {"a": 15.774, "b": 4.171, "c": 7.666, "beta": 114.57}, "sites": [["Sr", "4i", 0.1529, 0, 0.0693], ["Pd", "4i", 0.0483, 0, 0.3713], ["Pd", "4i", 0.3147, 0, 0.5682], ["Pd", "4i", 0.4052, 0, 0.322], ["As", "4i", 0.188, 0, 0.6836], ["As", "4i", 0.4807, 0, 0.8224]], "relaxed_in": "r²SCAN", "starting_structure": "a calculated one from the Alexandria database"}, "values": {"sites": {"Sr": {"Vzz_1e21_V_per_m2": -2.34, "asymmetry": 0.06, "isotope": "87Sr", "quadrupole_coupling_size_MHz": 17.3, "highest_NQR_line_MHz": 2.88}, "Pd1": {"Vzz_1e21_V_per_m2": null}, "Pd2": {"Vzz_1e21_V_per_m2": null}, "Pd3": {"Vzz_1e21_V_per_m2": null}, "As1": {"Vzz_1e21_V_per_m2": -7.04, "asymmetry": 0.32, "Vzz_axis": "at 14° to its shortest bond (to Pd)", "isotope": "75As", "quadrupole_coupling_size_MHz": 52.9, "highest_NQR_line_MHz": 26.9}, "As2": {"Vzz_1e21_V_per_m2": 14.4, "asymmetry": 0.24, "Vzz_axis": "towards a neighbouring As", "isotope": "75As", "quadrupole_coupling_size_MHz": 108, "highest_NQR_line_MHz": 54.5}}}, "ground_state": {"method": "r²SCAN", "program": "dft", "energy_above_hull_meV_per_atom": 46, "magnetic_order": "none"}, "notes_on_the_results": {"notes": ["In 10²¹ V/m², Vzz comes out as +1.94 (asymmetry 0.88) at Pd1, +3.51 (asymmetry 0.02) at Pd2 and −2.57 (asymmetry 0.05) at Pd3. That isn't given as a value, since it's what is left of large parts that cancel, on which our codes have disagreed.", "By Löwdin's projections, As1's p orbital along the axis of Vzz holds 1.29 electrons, and the two across it 1.19 each on average; As2's p orbital along the axis of Vzz holds 1.02 electrons, and the two across it 1.28 each on average. These counts move charge from anions to cations, so they compare only between sites with like neighbours, and to about 0.03 electron. In our tests such counts followed large changes of a gradient, but not always those of about 10%.", "At Sr, a coarser mesh of k-points may change the gradient by up to a quarter, or by 0.04 × 10²¹ V/m² where it is small.", "Where the asymmetry is near 1, Vzz's sign and axis say little.", "The remaining notes are on the crystal's structure and ground state.", "The crystal lies 46 meV per atom above another structure of this formula, one from Alexandria in space group C2/m too but with its atoms arranged differently."]}, "run_times": {"this_property": ["r²SCAN single point with electric field gradients, 2 runs (12 atoms): 25 s (432 k-points) and 45 s (972 k-points) on 16 vCPUs (Intel Xeon).", "r²SCAN single point (12 atoms, 432 k-points): 42 s on 16 vCPUs (Intel Xeon).", "Together these used 30 vCPU-minutes."]}}